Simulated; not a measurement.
{"formula": "CsMgAuS2", "space_group": "Cmme", "property": "Bader charges", "method": {"name": "r²SCAN+rVV10, with Bader's analysis of the density", "program": "our DFT code", "known_error": "In our tests on over 100 crystals, our DFT code's and VASP's mean charges of an element differed by 0.01 e in the median, and by about 0.3 e at most, in perchlorates, where our DFT code's match a calculation with all the electrons."}, "notes": ["A Bader charge is not an oxidation state: in a salt it's usually smaller, and in an alloy it also counts how the atoms share the space.", "Our own script averages the atoms' charges, and gives any maximum of the density on a bond between two like atoms of a non-metal or metalloid to those atoms.", "The values leave out spin–orbit coupling.", "The remaining notes are on the crystal's structure and ground state.", "The gap in r²SCAN+rVV10 is typically 20 to 30% too narrow, by our tests.", "With spin–orbit coupling a gap in r²SCAN+rVV10 is usually too narrow, so it needn't be nearer the real one than the gap without."], "structure": {"cell": {"a": 6.327, "b": 14.029, "c": 5.972}, "sites": [["Cs", "4g", 0, 0.25, 0.2798], ["Mg", "4a", 0.25, 0, 0], ["Au", "4d", 0, 0, 0.5], ["S", "8m", 0, 0.1058, 0.8004]], "relaxed_in": "r²SCAN+rVV10", "starting_structure": "a calculated one, made by putting other elements into a structure from the Materials Project or the Crystallography Open Database and relaxing it with the learned potential PET-OMat"}, "values": {"mean_charges_e": {"Cs": 0.82, "Mg": 1.67, "Au": -0.03, "S": -1.23}, "mean_basin_volumes_Å3": {"Cs": 36.0, "Mg": 6.0, "Au": 26.4, "S": 32.0}}, "ground_state": {"method": "r²SCAN+rVV10", "program": "our DFT code", "energy_above_hull_meV_per_atom": 0, "magnetic_order": "none"}, "run_times": {"this_property": ["Our DFT code, r²SCAN+rVV10 single point with Bader charges (10 atoms, 160 k-points): 39 s on 4 vCPUs (Intel Xeon)."]}}